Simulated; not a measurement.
{"formula": "Ba2Ga6O11", "space_group": "Pnnm", "property": "point defect", "of": {"defect": "interstitial Ga"}, "method": {"name": "HSE06 supercell at one k-point, with the atoms held where r²SCAN left them after a search in PBEsol, and corrected for its size", "program": "VASP 6.6.1, with our DFT code for the band gap and the permittivities, and pydefect 0.10.1 for the correction"}, "notes": ["Charges from +3 to −1 were calculated, in a supercell of 152 atoms whose images lie 10.2 Å apart. There, at one mean-value k-point, away from Γ, VASP relaxed twelve defect structures with PBEsol, and then, with r²SCAN, the best at each charge that the defect held. A relaxation stops, often at its first step in the second functional, once it is predicted to gain under 4 meV more in the first or 8 meV in the second, and that gain is counted. One that runs out of steps may have up to 50 meV left. The size correction (after Kumagai and Oba) uses a static permittivity of 11.5 to 13.1 by axis.", "Each charge's spin was chosen at a k-point that splits degenerate levels, and in PBEsol unless another came close there, so a higher one may be the true one. Only its likeliest places were calculated, so a lower one may have been missed. Only the nearest neighbours are listed, so longer bonds may be left out.", "The remaining notes are on the crystal's structure and ground state.", "The gap in r²SCAN is typically 20 to 30% too narrow, by our tests."], "caution": "Some of these results are doubtful; see the notes after them.", "structure": {"cell": {"a": 5.096, "b": 22.998, "c": 8.805}, "sites": [["Ba", "4g", 0.0335, 0.155, 0], ["Ba", "4g", 0.3936, 0.6402, 0], ["Ga", "2a", 0, 0, 0], ["Ga", "2c", 0, 0.5, 0], ["Ga", "4e", 0, 0, 0.3328], ["Ga", "8h", 0.0103, 0.4272, 0.3207], ["Ga", "8h", 0.1137, 0.2868, 0.2058], ["O", "4g", 0.0605, 0.2989, 0], ["O", "4g", 0.3275, 0.0546, 0], ["O", "4g", 0.3279, 0.456, 0], ["O", "8h", 0.0063, 0.6529, 0.3208], ["O", "8h", 0.0278, 0.7835, 0.2632], ["O", "8h", 0.1442, 0.951, 0.1633], ["O", "8h", 0.1777, 0.548, 0.1576]], "relaxed_in": "r²SCAN", "starting_structure": "a calculated one from the Materials Project"}, "values": {"host_band_gap_eV": 4.54, "stable_charges": [3, 1, 0], "transition_levels": [{"charges": "+3/+1", "above_valence_band_eV": 2.8, "below_conduction_band_eV": 1.74}, {"charges": "+1/0", "above_valence_band_eV": 4.17, "below_conduction_band_eV": 0.37}]}, "ground_state": {"method": "r²SCAN", "program": "our DFT code", "energy_above_hull_meV_per_atom": 0, "magnetic_order": "none"}, "notes_on_the_results": {"notes": ["VASP then ran HSE06 on five of the defect's structures and on the perfect cell, with the atoms held. Those are the states that were stable in r²SCAN or might become so, and the hybrid hasn't tested any other charge. The valence-band top is the perfect cell's highest level, moved by r²SCAN's step from its k-point to the true top, and the gap of 4.5 eV is HSE06's by our DFT code.", "As the Fermi level rises through the gap, the defect's charge goes from +3 to +1, then 0. (+3/+1) lies 2.80 eV above the valence-band top and 1.74 eV below the conduction-band bottom. It takes more than one electron at once (negative U), and there the charge +2 lies 0.55 eV higher. (+1/0) lies 4.17 eV above the valence-band top and 0.37 eV below the conduction-band bottom. No negative state was found to be stable in the gap (though the crossing (0/−1) lies only 0.45 eV inside the conduction band).", "Counting from the valence-band top, the study from r²SCAN's energies, in the same gap, has (+3/+1) at 2.70 eV; (+1/0) at 4.06 eV.", "At a charge of +3, it has 4 O at 1.83 to 1.88 Å. At a charge of +1, it has 2 O at 2.11 Å. At a charge of 0, with one unpaired electron and 49% of the atoms' spin on one Ga, it has 2 O at 2.19 Å.", "HSE06 often makes so wide a gap too narrow, by a few tenths of an eV or, in the widest, by over 2 eV, so levels may lie further from one edge or both than is given, and one just inside the true gap may be missed."], "on_the_method": {"known_error": "This sort of defect wasn't checked systematically, but donors' levels deeper than 0.1 eV were 0.3 eV from measured ones on average, and anion vacancies' 0.5 eV."}}, "run_times": {"this_property": ["Our DFT code, r²SCAN single point (76 atoms, 15 k-points): 15 s on 16 vCPUs (AMD EPYC).", "Our DFT code, HSE06 single point with band energies (76 atoms, 6 k-points, bands at 1 k-point): 6.0 min on 32 vCPUs (Intel Xeon).", "Our DFT code, r²SCAN single point with band energies (76 atoms, 24 k-points, bands at 4 k-points): 31 s on 16 vCPUs (AMD EPYC).", "Our DFT code, r²SCAN DFPT Γ-point phonons, permittivity and Born charges with their ground state (76 atoms, 15 k-points, further k-points of its own for the field's response): 10 min on 16 vCPUs (AMD EPYC).", "pydefect, finite-size charge corrections, 18 runs: 2 to 5 s each on 4 vCPUs, summing to 58 s.", "Its runs, timed or not, include those on the perfect crystal, and the semilocal search for the defect's structures."]}}